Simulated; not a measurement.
{"formula": "TiIrCuZn", "space_group": "I-4m2", "property": "orbital make-up of the electronic states", "method": {"name": "r²SCAN, with Löwdin's projections of the states", "program": "our DFT code", "known_error": "In our tests on 61 crystals, our DFT code and VASP agreed within 0.05 eV on a centre and 1 point on a share nine times in ten, but another choice of orbitals often changes a share by 10 to 60% of itself, and typically moves a centre by 0.1 eV, or by 0.3 for an early metal's d and 0.7 for a metal's p."}, "notes": ["Our DFT code projects the states on free atoms' orbitals, made orthogonal by Löwdin's method, and our own script averages over energy, so counts and shares are approximate.", "A shell's centre is the mean energy of the middle 80% of its filled states, over all its element's atoms, and its marks are the means around their 10% and 90% points. Its count includes its share of the bonds, so a formally empty shell has one too.", "In our tests against measurement (in arXiv:1505.05245 and arXiv:2007.11150), r²SCAN put the d states of Zn and Cd 1.6 to 3.2 eV too high.", "Energies are from the Fermi level, and states are counted down to −12 eV, or −17 for Ti 3d and Zn 3d. A shell may have gaps between its marks, so its centre is a mean and needn't be a level. Weight in a distant band can pull a mark far out, and the centre too.", "Densities of states are of both spins, and are converged to about 5%, except beside narrow peaks and in dips. Those at the Fermi level are averaged over about 0.1 eV, so beside a steep edge they take in its tail.", "The rest of the states lies in shells that aren't named, such as most elements' outer s, or in no orbital, as between the atoms. Most metals' empty p shells aren't projected on, so their neighbours' counts and shares take in part of that weight.", "These states are calculated without spin–orbit coupling, which would split Ir 5d."], "values": {"filled_shells": {"Ti 3d": {"electrons_per_atom": 3.0, "centre_eV": -2.4, "lower_mark_eV": -5.5, "upper_mark_eV": -0.3}, "Ir 5d": {"electrons_per_atom": 8.2, "centre_eV": -3.15, "lower_mark_eV": -5.4, "upper_mark_eV": -1.6}, "Cu 3d": {"electrons_per_atom": 9.7, "centre_eV": -3.63, "lower_mark_eV": -4.6, "upper_mark_eV": -2.4}, "Zn 3d": {"electrons_per_atom": 9.9, "centre_eV": -7.56, "lower_mark_eV": -7.8, "upper_mark_eV": -6.9}}, "states_at_the_fermi_level_per_eV_per_atom": 0.43, "mean_states_per_eV_per_atom_in_ranges_from_the_fermi_level": {"−1.5 to 0 eV": 0.46, "−0.3 to 0 eV": 0.53, "0 to 0.3 eV": 0.38, "0 to 1.5 eV": 0.59}, "shares_at_the_fermi_level_percent": {"Ti 3d": 45, "Ir 5d": 17, "Cu 3d": 10, "Zn 3d": 1, "the rest": 28}, "states_at_the_fermi_level_per_eV_per_atom_of_its_element": {"Ti 3d": 0.78, "Ir 5d": 0.29, "Cu 3d": 0.16, "Zn 3d": 0.012}}, "structure": {"cell": {"a": 3.878, "c": 7.268}, "sites": [["Ti", "2a", 0, 0, 0], ["Ir", "2c", 0, 0.5, 0.25], ["Cu", "2d", 0, 0.5, 0.75], ["Zn", "2b", 0, 0, 0.5]], "relaxed_in": "r²SCAN", "starting_structure": "a calculated one from the Alexandria database"}, "ground_state": {"method": "r²SCAN", "program": "our DFT code", "energy_above_hull_meV_per_atom": 71, "magnetic_order": "none"}, "notes_on_the_results": {"notes": ["Within 1.5 eV of the Fermi level the density of states, per eV and atom and averaged over about 0.1 eV, is highest (1.51) at the upper end of that range. Within 1.5 eV of the Fermi level it is lowest (0.14) at +0.90 eV."]}, "run_times": {"this_property": ["Our DFT code, r²SCAN single point with density of states (4 atoms, 10×10×10 k-mesh, 19×19×19 k-mesh for the density of states): 83 s on 4 vCPUs (Intel Xeon)."]}}